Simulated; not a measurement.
{"formula": "RbZnScCl6", "space_group": "P-31c", "property": "band gap", "method": {"name": "HSE06, without phonons or spin–orbit coupling, but for the values that name the coupling", "program": "dft"}, "values": {"band_gap_eV": 5.34, "gap_type": "direct", "valence_top_at": "Γ", "conduction_bottom_at": "Γ", "least_direct_gap_eV": 5.34, "band_gap_with_spin_orbit_eV": 5.31}, "structure": {"cell": {"a": 6.407, "c": 14.458}, "sites": [["Rb", "2b", 0, 0, 0], ["Zn", "2c", "1/3", "2/3", 0.25], ["Sc", "2d", "2/3", "1/3", 0.25], ["Cl", "12i", 0.0037, 0.3722, 0.1519]], "relaxed_in": "r²SCAN+rVV10", "starting_structure": "a calculated one from the Alexandria database"}, "ground_state": {"method": "r²SCAN+rVV10", "program": "dft", "energy_above_hull_meV_per_atom": 32, "band_gap_eV": 4.2, "magnetic_order": "none"}, "notes_on_the_results": {"notes": ["The gap with spin–orbit coupling is HSE06's, less the 0.03 eV that the coupling takes from the gap in r²SCAN on this structure."], "on_the_method": {"known_error": "In our tests on ten ionic halides to which it gave 4 to 6 eV, HSE06 was 1.1 to 2.6 eV narrower than the measured band gap."}}, "run_times": {"this_property": ["HSE06 single point with band energies (18 atoms, 12 k-points, bands at 4 k-points): 27 s on 16 vCPUs (AMD EPYC).", "r²SCAN single point, 2 runs (18 atoms): 15 s (32 k-points) and 17 s (108 k-points) on 4 vCPUs.", "r²SCAN single point with band energies (18 atoms, 32 k-points, bands at 38 k-points): 4 s on 16 vCPUs (AMD EPYC).", "r²SCAN single point with band energies (18 atoms, 32 k-points, bands at 15 k-points): 22 s on 4 vCPUs (Intel Xeon).", "r²SCAN+SOC single point with band energies (18 atoms, 32 k-points, with a search for the band edges over many further k-points): 17 s on 16 vCPUs (Intel Xeon).", "Together these used 16 vCPU-minutes.", "Of these, the runs added for a study of the band edges with spin–orbit coupling (methods run: r²SCAN, r²SCAN+SOC) used 9.2 vCPU-minutes.", "A calculation may also rest on runs that weren't added for it."]}}